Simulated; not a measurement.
{"material": "amorphous B₂O₃ on GaSb", "family": "amorphous insulators on silicon, germanium and other cubic channels", "design": {"channel": "GaSb", "host": "B", "guest": "B", "share": 0.3, "nitrogen": 0}, "what": "one periodic stack of amorphous B₂O₃ and GaSb(001), with two interfaces", "formula": "Ga48B80O132Sb40", "method": "A stack is periodic, with two abrupt interfaces on GaSb(001), and has no native oxide, interlayer, hydrogen or fixed charge. Both of the channel's faces end in Ga. The insulator has just enough extra anions to take the electrons of the faces' cut bonds. The insulator was melted and quenched between the faces by the learned potential PET-MAD, with every mass set to 25 u, under restraints that keep the channel whole, its back bonds free of anions, the anions apart and the film unpolarised. Then r²SCAN relaxed it for up to about eight steps at one k-point, with the channel's inner planes held, and lined up the two sides by the potentials at their atoms. The insulator's edges are medians over 6 cells of the glass alone, which PET-MAD quenched and r²SCAN relaxed. They are from PBE0 with 1/ε∞ of exact exchange, in one snapshot of PET-MAD's zero-point and 300 K vibrations. The channel's edges are HSE06's at r²SCAN's lattice, with the valence edge raised as spin–orbit coupling raises r²SCAN's. The code is our DFT code, but for the channel's lattice and spin–orbit shift and the glass's ε∞, which are VASP's.", "check_against_measurements": {"summary": "This method failed its check, against internal photoemission from one group on 12 channels and photoemission from seven groups on silicon. Between channels, a change in the insulator's conduction edge over the channel's valence edge was 0.68 eV off (root mean square), where 0.5 was allowed and predicting no change gives 0.70. A change of insulator was 0.69 eV off for electrons, against 0.64, and 0.87 for holes, against 0.92. Without silica, both were about twice as far off as predicting no change. Against internal photoemission, the conduction edges of insulators other than silica lay 0.5 eV too low on silicon, on average, and 0.5 eV too high on germanium. Barriers for holes were 0.7 eV too high on average, and Al₂O₃'s and HfO₂'s on silicon 0.9 to 2.3 eV too high. Nine of the alloy channels weren't compared, SiGe among them. The channel's gap, which the barrier for electrons subtracts, is unchecked, as are the density, the permittivity and the bonds.", "properties": {}}, "caveats": ["The potential feels no long-range field, and it sets where the ions near the interface end up, and so the interface's dipole. Melting eight pairs again in r²SCAN moved their mean barriers by up to 0.7 eV, and the standard errors leave that out.", "A stack has a gap if r²SCAN gives it over 0.3 eV at its one k-point. The others are averaged in, and the mean is unsound if they are the majority.", "By our own rule, a cell is partly crystallised if its cations' strongest Bragg peak is over half a perfect crystal's. Glassy ones have 0.15 to 0.4 of it, and some lie between.", "The hybrid's gaps of these glasses can miss those of real films by about 2 eV either way. Silica's is 9.9 eV against a measured 8.9 (Afanas'ev and Stesmans, 2000)."], "this_stack": {"electron_barrier_ev": 2.222, "hole_barrier_ev": 7.645, "r2scan_gap_at_one_k_point_ev": 1.2}, "mean_of_all_stacks": {"electron_barrier_ev": 4.149, "hole_barrier_ev": 5.718, "percent_with_a_gap": 80.0}, "partly_crystallised": false, "strongest_bragg_peak_of_the_cations": 0.148, "mean_atom_of_the_channel_faces": {"bonds_to_insulator_anions": 1.938, "bonds_to_insulator_cations": 0.0, "bonds_along_the_face": 0.0, "share_with_under_four_bonds": 0.062}, "largest_force_left_ev_angstrom": 0.235, "quench_ps": 13.8, "structure_from_learned_potential": {"lattice_angstrom": [[12.272, 0.0, 0.0], [0.0, 12.272, 0.0], [0.0, 0.0, 37.434]], "sites_fractional": [["Ga", 0.9703, 0.9623, 0.4131], ["Ga", 0.2338, 0.2288, 0.4141], ["Ga", 0.0326, 0.518, 0.4064], ["Ga", 0.236, 0.7317, 0.4088], ["Ga", 0.4918, 0.9754, 0.403], ["Ga", 0.7629, 0.2671, 0.4094], ["Ga", 0.4827, 0.5063, 0.4157], ["Ga", 0.7741, 0.7564, 0.4101], ["Sb", 0.13, 0.3664, 0.3688], ["Sb", 0.3771, 0.1282, 0.3702], ["Sb", 0.1208, 0.8732, 0.3698], ["Sb", 0.371, 0.6205, 0.3682], ["Sb", 0.619, 0.383, 0.3722], ["Sb", 0.8683, 0.1143, 0.3719], ["Sb", 0.6327, 0.861, 0.3668], ["Sb", 0.8845, 0.6243, 0.3671], ["Ga", 0.9956, 0.2448, 0.3299], ["Ga", 0.2494, 0.0018, 0.3298], ["Ga", 0.0024, 0.7522, 0.3271], ["Ga", 0.2477, 0.4957, 0.3278], ["Ga", 0.5024, 0.2529, 0.3295], ["Ga", 0.7479, 0.9978, 0.328], ["Ga", 0.4979, 0.7443, 0.3278], ["Ga", 0.7491, 0.4996, 0.3294], ["Sb", 0.125, 0.125, 0.2869], ["Sb", 0.375, 0.375, 0.2869], ["Sb", 0.125, 0.625, 0.2869], ["Sb", 0.375, 0.875, 0.2869], ["Sb", 0.625, 0.125, 0.2869], ["Sb", 0.875, 0.375, 0.2869], ["Sb", 0.625, 0.625, 0.2869], ["Sb", 0.875, 0.875, 0.2869], ["Ga", 0.0, 0.0, 0.2459], ["Ga", 0.25, 0.25, 0.2459], ["Ga", 0.0, 0.5, 0.2459], ["Ga", 0.25, 0.75, 0.2459], ["Ga", 0.5, 0.0, 0.2459], ["Ga", 0.75, 0.25, 0.2459], ["Ga", 0.5, 0.5, 0.2459], ["Ga", 0.75, 0.75, 0.2459], ["Sb", 0.125, 0.375, 0.2049], ["Sb", 0.375, 0.125, 0.2049], ["Sb", 0.125, 0.875, 0.2049], ["Sb", 0.375, 0.625, 0.2049], ["Sb", 0.625, 0.375, 0.2049], ["Sb", 0.875, 0.125, 0.2049], ["Sb", 0.625, 0.875, 0.2049], ["Sb", 0.875, 0.625, 0.2049], ["Ga", 0.0, 0.25, 0.1639], ["Ga", 0.25, 0.0, 0.1639], ["Ga", 0.0, 0.75, 0.1639], ["Ga", 0.25, 0.5, 0.1639], ["Ga", 0.5, 0.25, 0.1639], ["Ga", 0.75, 0.0, 0.1639], ["Ga", 0.5, 0.75, 0.1639], ["Ga", 0.75, 0.5, 0.1639], ["Sb", 0.125, 0.125, 0.1229], ["Sb", 0.375, 0.375, 0.1229], ["Sb", 0.125, 0.625, 0.1229], ["Sb", 0.375, 0.875, 0.1229], ["Sb", 0.625, 0.125, 0.1229], ["Sb", 0.875, 0.375, 0.1229], ["Sb", 0.625, 0.625, 0.1229], ["Sb", 0.875, 0.875, 0.1229], ["Ga", 0.9997, 0.0001, 0.0814], ["Ga", 0.2487, 0.254, 0.0803], ["Ga", 0.9997, 0.499, 0.0831], ["Ga", 0.2465, 0.7531, 0.0832], ["Ga", 0.4984, 0.0003, 0.0814], ["Ga", 0.7514, 0.2507, 0.0825], ["Ga", 0.4947, 0.5023, 0.0821], ["Ga", 0.7493, 0.7522, 0.0813], ["Sb", 0.1218, 0.383, 0.0404], ["Sb", 0.3673, 0.1197, 0.0392], ["Sb", 0.1313, 0.8789, 0.041], ["Sb", 0.3691, 0.6317, 0.0431], ["Sb", 0.6263, 0.3806, 0.0432], ["Sb", 0.8719, 0.123, 0.0423], ["Sb", 0.6231, 0.8754, 0.0412], ["Sb", 0.8822, 0.6276, 0.0434], ["Ga", 0.0193, 0.2275, 0.0053], ["Ga", 0.2762, 0.9674, 0.9964], ["Ga", 0.0165, 0.7425, 0.0023], ["Ga", 0.2265, 0.533, 0.0017], ["Ga", 0.5442, 0.2057, 0.0138], ["Ga", 0.729, 0.0168, 0.0008], ["Ga", 0.4724, 0.7754, 0.0024], ["Ga", 0.7617, 0.4999, 0.0044], ["O", 0.9052, 0.8793, 0.9198], ["O", 0.0327, 0.1575, 0.5804], ["B", 0.8869, 0.3595, 0.9578], ["O", 0.5613, 0.6073, 0.4389], ["O", 0.2725, 0.7752, 0.4538], ["B", 0.4326, 0.2757, 0.7674], ["O", 0.4819, 0.7756, 0.8338], ["B", 0.4118, 0.2704, 0.5604], ["O", 0.242, 0.2064, 0.8818], ["O", 0.7415, 0.4337, 0.7229], ["O", 0.981, 0.858, 0.6629], ["B", 0.7928, 0.6108, 0.5559], ["B", 0.5885, 0.3754, 0.79], ["O", 0.0981, 0.5663, 0.9202], ["O", 0.3426, 0.5403, 0.9061], ["O", 0.567, 0.1404, 0.488], ["B", 0.6655, 0.3426, 0.6028], ["B", 0.6001, 0.3182, 0.5414], ["O", 0.0665, 0.1287, 0.9291], ["O", 0.391, 0.9382, 0.8533], ["O", 0.7122, 0.8642, 0.8025], ["B", 0.1714, 0.5147, 0.4968], ["O", 0.7878, 0.1634, 0.8505], ["B", 0.0165, 0.5712, 0.8959], ["O", 0.8772, 0.3445, 0.426], ["B", 0.1381, 0.1112, 0.5166], ["O", 0.0234, 0.8748, 0.8703], ["O", 0.9837, 0.3841, 0.8195], ["O", 0.0958, 0.8883, 0.9289], ["O", 0.1244, 0.6451, 0.9782], ["O", 0.7908, 0.3996, 0.6624], ["O", 0.5308, 0.4347, 0.8144], ["B", 0.1499, 0.4731, 0.7617], ["B", 0.1862, 0.9506, 0.9229], ["O", 0.6319, 0.4437, 0.6115], ["O", 0.6933, 0.8591, 0.6762], ["O", 0.124, 0.3434, 0.8617], ["B", 0.5027, 0.5424, 0.8127], ["O", 0.397, 0.8785, 0.4215], ["O", 0.6661, 0.5597, 0.4908], ["B", 0.5934, 0.8509, 0.6596], ["O", 0.2008, 0.2158, 0.82], ["B", 0.7634, 0.511, 0.4991], ["O", 0.5933, 0.6098, 0.9176], ["O", 0.2423, 0.3114, 0.4538], ["O", 0.5229, 0.5947, 0.7812], ["B", 0.3166, 0.6466, 0.905], ["O", 0.2189, 0.895, 0.7141], ["O", 0.9418, 0.653, 0.8982], ["B", 0.7613, 0.0844, 0.7717], ["O", 0.4019, 0.4118, 0.4411], ["B", 0.9653, 0.4191, 0.7384], ["O", 0.4525, 0.5877, 0.8415], ["O", 0.8642, 0.5399, 0.8158], ["B", 0.1914, 0.2559, 0.8541], ["O", 0.7518, 0.6751, 0.891], ["B", 0.7441, 0.2969, 0.659], ["B", 0.0412, 0.4075, 0.851], ["B", 0.2458, 0.8421, 0.6819], ["O", 0.8525, 0.931, 0.7036], ["O", 0.8901, 0.0039, 0.8538], ["O", 0.0229, 0.8881, 0.7254], ["B", 0.4714, 0.8868, 0.8346], ["B", 0.981, 0.1951, 0.9265], ["B", 0.4163, 0.0556, 0.5619], ["B", 0.3993, 0.7659, 0.5724], ["O", 0.7485, 0.299, 0.8903], ["B", 0.6375, 0.5451, 0.5963], ["O", 0.8409, 0.7103, 0.5539], ["B", 0.6374, 0.9487, 0.7985], ["O", 0.2505, 0.0707, 0.7815], ["O", 0.2513, 0.7036, 0.7821], ["O", 0.6033, 0.763, 0.7638], ["B", 0.8539, 0.6781, 0.8773], ["O", 0.2193, 0.018, 0.9513], ["O", 0.0528, 0.7921, 0.6088], ["B", 0.7456, 0.1382, 0.7068], ["O", 0.1124, 0.5616, 0.7806], ["O", 0.7952, 0.9663, 0.9612], ["O", 0.1428, 0.2137, 0.5311], ["B", 0.9117, 0.4508, 0.804], ["B", 0.3249, 0.4119, 0.7323], ["O", 0.6841, 0.208, 0.4517], ["O", 0.5977, 0.0343, 0.4324], ["O", 0.5331, 0.761, 0.6686], ["B", 0.0452, 0.0522, 0.5688], ["B", 0.5154, 0.697, 0.7667], ["O", 0.7617, 0.6794, 0.7885], ["B", 0.6528, 0.6156, 0.4587], ["O", 0.2347, 0.2161, 0.9461], ["B", 0.9071, 0.7726, 0.5328], ["B", 0.4253, 0.7421, 0.6719], ["O", 0.8054, 0.4347, 0.4764], ["O", 0.4922, 0.3356, 0.546], ["O", 0.6625, 0.0358, 0.7775], ["O", 0.2557, 0.4445, 0.7598], ["O", 0.8555, 0.4129, 0.9277], ["O", 0.4191, 0.7324, 0.7525], ["O", 0.7578, 0.2329, 0.6885], ["B", 0.2631, 0.2591, 0.9144], ["O", 0.174, 0.0954, 0.483], ["O", 0.1332, 0.6233, 0.427], ["B", 0.0065, 0.8806, 0.9066], ["B", 0.0171, 0.8603, 0.5822], ["O", 0.066, 0.7377, 0.7951], ["B", 0.1432, 0.4225, 0.5566], ["O", 0.0232, 0.0068, 0.4557], ["B", 0.7728, 0.3995, 0.9033], ["B", 0.31, 0.4556, 0.9278], ["O", 0.0949, 0.0284, 0.537], ["B", 0.0617, 0.8468, 0.7943], ["O", 0.9913, 0.825, 0.5489], ["O", 0.882, 0.7933, 0.4977], ["B", 0.2098, 0.9797, 0.7955], ["B", 0.0854, 0.2385, 0.5615], ["O", 0.3278, 0.3159, 0.5786], ["O", 0.1246, 0.1345, 0.9912], ["O", 0.7807, 0.1437, 0.7416], ["B", 0.1472, 0.6662, 0.7853], ["O", 0.071, 0.4087, 0.7464], ["B", 0.4879, 0.9268, 0.6081], ["O", 0.1713, 0.8097, 0.6577], ["O", 0.3682, 0.6627, 0.582], ["O", 0.0129, 0.9694, 0.5907], ["O", 0.5257, 0.6781, 0.9712], ["O", 0.2627, 0.4885, 0.4781], ["O", 0.2429, 0.9526, 0.8921], ["O", 0.8779, 0.8496, 0.4357], ["O", 0.3904, 0.7934, 0.5374], ["B", 0.8402, 0.0806, 0.8333], ["O", 0.3934, 0.8978, 0.4844], ["B", 0.1579, 0.1318, 0.9549], ["O", 0.5411, 0.9523, 0.8163], ["O", 0.9589, 0.2679, 0.956], ["B", 0.3343, 0.5825, 0.6982], ["O", 0.2756, 0.4693, 0.9617], ["B", 0.6883, 0.5884, 0.9005], ["O", 0.3891, 0.3238, 0.7376], ["B", 0.3834, 0.8916, 0.5202], ["O", 0.8829, 0.4189, 0.7667], ["O", 0.672, 0.3067, 0.5684], ["O", 0.4363, 0.8321, 0.5993], ["B", 0.317, 0.4265, 0.585], ["O", 0.8121, 0.5306, 0.5312], ["O", 0.543, 0.2897, 0.773], ["B", 0.8716, 0.889, 0.9552], ["O", 0.316, 0.3562, 0.9115], ["B", 0.9635, 0.9264, 0.8451], ["O", 0.9283, 0.4285, 0.7051], ["O", 0.6453, 0.3143, 0.5074], ["B", 0.4312, 0.6919, 0.8522], ["B", 0.3029, 0.403, 0.4575], ["B", 0.128, 0.9002, 0.7332], ["B", 0.0687, 0.8218, 0.6434], ["B", 0.2759, 0.1699, 0.798], ["O", 0.7342, 0.5887, 0.586], ["O", 0.6898, 0.5668, 0.9692], ["B", 0.4382, 0.5832, 0.5924], ["O", 0.6359, 0.1271, 0.9888], ["O", 0.4033, 0.4803, 0.5995], ["O", 0.2223, 0.4761, 0.5763], ["O", 0.6991, 0.3987, 0.7849], ["B", 0.8845, 0.4254, 0.4511], ["O", 0.6933, 0.2683, 0.6288], ["O", 0.2121, 0.9435, 0.8294], ["O", 0.3378, 0.4715, 0.7018], ["B", 0.6021, 0.6196, 0.9545], ["O", 0.0832, 0.3427, 0.5734], ["O", 0.861, 0.3912, 0.9907], ["O", 0.5471, 0.6092, 0.5941], ["O", 0.3615, 0.7147, 0.8797], ["O", 0.9145, 0.1952, 0.8976], ["O", 0.5617, 0.9273, 0.6356], ["B", 0.819, 0.422, 0.6961], ["O", 0.3539, 0.8262, 0.6775], ["B", 0.6936, 0.7685, 0.7853], ["O", 0.7168, 0.4849, 0.8902], ["B", 0.9519, 0.8915, 0.6957], ["O", 0.7375, 0.681, 0.4493], ["B", 0.8176, 0.2171, 0.8808], ["O", 0.8415, 0.0799, 0.797], ["O", 0.0287, 0.7518, 0.458], ["O", 0.0058, 0.4946, 0.8697], ["O", 0.1195, 0.6134, 0.4915], ["O", 0.9691, 0.4964, 0.4496], ["B", 0.0944, 0.662, 0.4605], ["O", 0.1436, 0.1121, 0.4207], ["O", 0.8646, 0.7116, 0.8423], ["O", 0.1439, 0.9084, 0.7726], ["O", 0.9123, 0.8225, 0.9809], ["O", 0.3773, 0.8705, 0.9836], ["O", 0.3737, 0.2155, 0.7907], ["B", 0.8302, 0.6476, 0.8149], ["B", 0.6107, 0.1124, 0.4549], ["O", 0.4695, 0.0251, 0.5925], ["B", 0.2828, 0.9435, 0.8589], ["O", 0.2422, 0.6911, 0.929], ["B", 0.7642, 0.4165, 0.7573], ["B", 0.3547, 0.8493, 0.4539], ["B", 0.3167, 0.6906, 0.7525], ["O", 0.2725, 0.6406, 0.7234], ["O", 0.4136, 0.1628, 0.554], ["O", 0.7047, 0.0466, 0.6913], ["O", 0.3678, 0.9861, 0.5388], ["O", 0.3932, 0.6336, 0.6732], ["B", 0.632, 0.2327, 0.4853], ["O", 0.9881, 0.9093, 0.8097], ["B", 0.7497, 0.9453, 0.6888], ["B", 0.1538, 0.6373, 0.942], ["O", 0.1254, 0.4492, 0.5223], ["B", 0.1133, 0.0711, 0.4532], ["B", 0.9307, 0.798, 0.4654]]}, "structure_after_r2scan": {"lattice_angstrom": [[12.272, 0.0, 0.0], [0.0, 12.272, 0.0], [0.0, 0.0, 37.434]], "sites_fractional": [["Ga", 0.9763, 0.9725, 0.4113], ["Ga", 0.2358, 0.2432, 0.4113], ["Ga", 0.0311, 0.5201, 0.4046], ["Ga", 0.2354, 0.7344, 0.4056], ["Ga", 0.4937, 0.9831, 0.4015], ["Ga", 0.7606, 0.2664, 0.4086], ["Ga", 0.4864, 0.5111, 0.4143], ["Ga", 0.7741, 0.7683, 0.4096], ["Sb", 0.1272, 0.3707, 0.3668], ["Sb", 0.3782, 0.1343, 0.3701], ["Sb", 0.1213, 0.8771, 0.3688], ["Sb", 0.3706, 0.6204, 0.3673], ["Sb", 0.6194, 0.3846, 0.3725], ["Sb", 0.867, 0.1163, 0.3715], ["Sb", 0.6322, 0.8665, 0.3664], ["Sb", 0.8827, 0.6302, 0.3679], ["Ga", 0.9945, 0.2448, 0.3291], ["Ga", 0.252, 0.005, 0.3295], ["Ga", 0.0029, 0.7535, 0.3266], ["Ga", 0.2483, 0.4969, 0.3265], ["Ga", 0.5041, 0.2547, 0.3288], ["Ga", 0.7487, 0.9989, 0.327], ["Ga", 0.4985, 0.7451, 0.3277], ["Ga", 0.7504, 0.5017, 0.3294], ["Sb", 0.125, 0.125, 0.2869], ["Sb", 0.375, 0.375, 0.2869], ["Sb", 0.125, 0.625, 0.2869], ["Sb", 0.375, 0.875, 0.2869], ["Sb", 0.625, 0.125, 0.2869], ["Sb", 0.875, 0.375, 0.2869], ["Sb", 0.625, 0.625, 0.2869], ["Sb", 0.875, 0.875, 0.2869], ["Ga", 0.0, 0.0, 0.2459], ["Ga", 0.25, 0.25, 0.2459], ["Ga", 0.0, 0.5, 0.2459], ["Ga", 0.25, 0.75, 0.2459], ["Ga", 0.5, 0.0, 0.2459], ["Ga", 0.75, 0.25, 0.2459], ["Ga", 0.5, 0.5, 0.2459], ["Ga", 0.75, 0.75, 0.2459], ["Sb", 0.125, 0.375, 0.2049], ["Sb", 0.375, 0.125, 0.2049], ["Sb", 0.125, 0.875, 0.2049], ["Sb", 0.375, 0.625, 0.2049], ["Sb", 0.625, 0.375, 0.2049], ["Sb", 0.875, 0.125, 0.2049], ["Sb", 0.625, 0.875, 0.2049], ["Sb", 0.875, 0.625, 0.2049], ["Ga", 0.0, 0.25, 0.1639], ["Ga", 0.25, 0.0, 0.1639], ["Ga", 0.0, 0.75, 0.1639], ["Ga", 0.25, 0.5, 0.1639], ["Ga", 0.5, 0.25, 0.1639], ["Ga", 0.75, 0.0, 0.1639], ["Ga", 0.5, 0.75, 0.1639], ["Ga", 0.75, 0.5, 0.1639], ["Sb", 0.125, 0.125, 0.1229], ["Sb", 0.375, 0.375, 0.1229], ["Sb", 0.125, 0.625, 0.1229], ["Sb", 0.375, 0.875, 0.1229], ["Sb", 0.625, 0.125, 0.1229], ["Sb", 0.875, 0.375, 0.1229], ["Sb", 0.625, 0.625, 0.1229], ["Sb", 0.875, 0.875, 0.1229], ["Ga", 0.0003, 0.0004, 0.0811], ["Ga", 0.2495, 0.2528, 0.0807], ["Ga", 0.9971, 0.5007, 0.0832], ["Ga", 0.2459, 0.7549, 0.0831], ["Ga", 0.5008, 0.9985, 0.0811], ["Ga", 0.7512, 0.2514, 0.0821], ["Ga", 0.496, 0.502, 0.0822], ["Ga", 0.7488, 0.7526, 0.0811], ["Sb", 0.1206, 0.382, 0.0407], ["Sb", 0.3728, 0.1219, 0.0384], ["Sb", 0.1333, 0.8815, 0.0389], ["Sb", 0.3746, 0.6368, 0.0433], ["Sb", 0.6244, 0.379, 0.0412], ["Sb", 0.8713, 0.1226, 0.0405], ["Sb", 0.6245, 0.8755, 0.0388], ["Sb", 0.8789, 0.626, 0.0415], ["Ga", 0.0185, 0.2299, 0.0048], ["Ga", 0.2838, 0.9723, 0.996], ["Ga", 0.0179, 0.7407, 0.0026], ["Ga", 0.2332, 0.5295, 0.006], ["Ga", 0.5504, 0.2017, 0.0106], ["Ga", 0.7338, 0.0149, 0.998], ["Ga", 0.4713, 0.7778, 0.9999], ["Ga", 0.7545, 0.5006, 0.0022], ["O", 0.9192, 0.8893, 0.915], ["O", 0.0736, 0.17, 0.5841], ["B", 0.8907, 0.3688, 0.9536], ["O", 0.5665, 0.6232, 0.4321], ["O", 0.2705, 0.782, 0.4508], ["B", 0.463, 0.2901, 0.7727], ["O", 0.5263, 0.7784, 0.845], ["B", 0.4169, 0.2536, 0.5672], ["O", 0.2803, 0.2164, 0.8841], ["O", 0.7611, 0.3892, 0.7285], ["O", 0.006, 0.8481, 0.6613], ["B", 0.8179, 0.622, 0.5488], ["B", 0.6248, 0.3793, 0.7992], ["O", 0.136, 0.564, 0.9199], ["O", 0.3861, 0.5447, 0.9163], ["O", 0.5909, 0.129, 0.4946], ["B", 0.6494, 0.3818, 0.6077], ["B", 0.6042, 0.3147, 0.5441], ["O", 0.0824, 0.1489, 0.9235], ["O", 0.4147, 0.9337, 0.8571], ["O", 0.7294, 0.8573, 0.8028], ["B", 0.1701, 0.5306, 0.4968], ["O", 0.8272, 0.1948, 0.8393], ["B", 0.0611, 0.5788, 0.8947], ["O", 0.8781, 0.339, 0.4256], ["B", 0.1525, 0.1323, 0.5154], ["O", 0.0413, 0.8918, 0.8668], ["O", 0.0211, 0.3881, 0.8195], ["O", 0.1097, 0.9014, 0.9261], ["O", 0.1348, 0.6396, 0.9791], ["O", 0.7941, 0.3533, 0.6672], ["O", 0.5766, 0.4421, 0.8242], ["B", 0.168, 0.4797, 0.7579], ["B", 0.1997, 0.9651, 0.921], ["O", 0.6543, 0.4867, 0.6182], ["O", 0.7256, 0.8333, 0.6698], ["O", 0.1613, 0.3503, 0.8621], ["B", 0.5332, 0.5443, 0.8237], ["O", 0.3953, 0.8838, 0.4178], ["O", 0.6561, 0.5692, 0.487], ["B", 0.6294, 0.8314, 0.6503], ["O", 0.2304, 0.2117, 0.8231], ["B", 0.7576, 0.5249, 0.4922], ["O", 0.6273, 0.657, 0.9143], ["O", 0.2444, 0.3302, 0.4503], ["O", 0.5154, 0.589, 0.7904], ["B", 0.3557, 0.6503, 0.9156], ["O", 0.2455, 0.8951, 0.7104], ["O", 0.0036, 0.6736, 0.8921], ["B", 0.7732, 0.0793, 0.7674], ["O", 0.4107, 0.4297, 0.4458], ["B", 0.9869, 0.4042, 0.7378], ["O", 0.5008, 0.5916, 0.8541], ["O", 0.9035, 0.5462, 0.8145], ["B", 0.2257, 0.2594, 0.8568], ["O", 0.8168, 0.6785, 0.9059], ["B", 0.7051, 0.2847, 0.6613], ["B", 0.0772, 0.4121, 0.8518], ["B", 0.2717, 0.8403, 0.6783], ["O", 0.8744, 0.9111, 0.7022], ["O", 0.9169, 0.0277, 0.8478], ["O", 0.0504, 0.8874, 0.7232], ["B", 0.5021, 0.8862, 0.8414], ["B", 0.9971, 0.216, 0.9216], ["B", 0.4434, 0.052, 0.5616], ["B", 0.4167, 0.7749, 0.5652], ["O", 0.784, 0.3376, 0.8751], ["B", 0.6647, 0.5664, 0.5919], ["O", 0.8765, 0.7157, 0.5521], ["B", 0.6571, 0.9439, 0.8004], ["O", 0.2774, 0.0767, 0.7808], ["O", 0.2663, 0.7067, 0.7751], ["O", 0.6111, 0.7482, 0.77], ["B", 0.8976, 0.687, 0.882], ["O", 0.2318, 0.0329, 0.9483], ["O", 0.0755, 0.7969, 0.6055], ["B", 0.7292, 0.1163, 0.7026], ["O", 0.1241, 0.5705, 0.774], ["O", 0.8058, 0.9603, 0.9593], ["O", 0.1562, 0.2349, 0.5304], ["B", 0.9477, 0.4543, 0.8045], ["B", 0.3555, 0.4246, 0.7339], ["O", 0.6827, 0.21, 0.4538], ["O", 0.5897, 0.0371, 0.4356], ["O", 0.5551, 0.7543, 0.6603], ["B", 0.0845, 0.0664, 0.5708], ["B", 0.5238, 0.6811, 0.7707], ["O", 0.7715, 0.6682, 0.7935], ["B", 0.649, 0.6317, 0.4557], ["O", 0.245, 0.2302, 0.9474], ["B", 0.9304, 0.7887, 0.531], ["B", 0.4478, 0.7386, 0.6656], ["O", 0.7907, 0.4458, 0.4691], ["O", 0.498, 0.287, 0.5445], ["O", 0.6796, 0.0271, 0.7772], ["O", 0.275, 0.4558, 0.7578], ["O", 0.8702, 0.43, 0.9234], ["O", 0.4407, 0.7057, 0.7475], ["O", 0.6878, 0.2033, 0.6851], ["B", 0.2914, 0.2688, 0.918], ["O", 0.1756, 0.1194, 0.4808], ["O", 0.1343, 0.6238, 0.4249], ["B", 0.0218, 0.8939, 0.9037], ["B", 0.0443, 0.8742, 0.5807], ["O", 0.0847, 0.748, 0.7909], ["B", 0.1611, 0.4401, 0.5569], ["O", 0.0321, 0.0152, 0.4543], ["B", 0.796, 0.428, 0.8964], ["B", 0.3412, 0.4577, 0.9349], ["O", 0.1242, 0.0464, 0.5374], ["B", 0.086, 0.8576, 0.791], ["O", 0.0072, 0.8522, 0.5477], ["O", 0.9007, 0.8107, 0.4969], ["B", 0.2404, 0.9823, 0.7937], ["B", 0.1128, 0.255, 0.5635], ["O", 0.3426, 0.3241, 0.5808], ["O", 0.1209, 0.1393, 0.987], ["O", 0.7783, 0.1316, 0.7352], ["B", 0.1614, 0.6738, 0.7798], ["O", 0.0947, 0.4094, 0.7427], ["B", 0.5353, 0.9132, 0.5974], ["O", 0.1976, 0.8093, 0.6539], ["O", 0.3915, 0.6685, 0.5724], ["O", 0.0571, 0.9802, 0.5923], ["O", 0.5228, 0.683, 0.9662], ["O", 0.2614, 0.4998, 0.4796], ["O", 0.2521, 0.9656, 0.8887], ["O", 0.879, 0.8643, 0.4348], ["O", 0.3986, 0.8119, 0.5319], ["B", 0.8689, 0.1014, 0.8258], ["O", 0.3797, 0.9193, 0.4796], ["B", 0.1656, 0.1443, 0.9529], ["O", 0.5642, 0.9521, 0.8197], ["O", 0.964, 0.2787, 0.9514], ["B", 0.3561, 0.5836, 0.6936], ["O", 0.2888, 0.4665, 0.9658], ["B", 0.725, 0.6153, 0.9043], ["O", 0.4283, 0.3478, 0.7435], ["B", 0.3897, 0.911, 0.5149], ["O", 0.9124, 0.4135, 0.7679], ["O", 0.6581, 0.356, 0.5726], ["O", 0.4589, 0.8329, 0.5937], ["B", 0.3433, 0.4358, 0.5801], ["O", 0.8223, 0.5558, 0.5201], ["O", 0.5713, 0.2995, 0.7815], ["B", 0.8826, 0.8859, 0.9514], ["O", 0.3535, 0.3607, 0.9166], ["B", 0.9877, 0.9456, 0.8414], ["O", 0.9419, 0.3886, 0.7057], ["O", 0.6643, 0.3052, 0.5131], ["B", 0.4781, 0.6958, 0.8654], ["B", 0.3066, 0.4183, 0.4578], ["B", 0.1562, 0.9009, 0.7304], ["B", 0.0938, 0.8199, 0.6403], ["B", 0.3029, 0.1727, 0.7994], ["O", 0.7638, 0.59, 0.5793], ["O", 0.6872, 0.5678, 0.9647], ["B", 0.4674, 0.5929, 0.5808], ["O", 0.6394, 0.123, 0.9841], ["O", 0.4401, 0.4869, 0.5875], ["O", 0.2509, 0.4904, 0.5724], ["O", 0.7356, 0.3963, 0.7921], ["B", 0.8809, 0.4266, 0.448], ["O", 0.6418, 0.2986, 0.6326], ["O", 0.2477, 0.9377, 0.8258], ["O", 0.3694, 0.4756, 0.7017], ["B", 0.6094, 0.6367, 0.9512], ["O", 0.1093, 0.3586, 0.576], ["O", 0.8512, 0.3919, 0.9853], ["O", 0.5752, 0.6237, 0.5811], ["O", 0.4039, 0.7197, 0.8908], ["O", 0.9409, 0.2249, 0.8897], ["O", 0.6171, 0.9008, 0.6225], ["B", 0.8311, 0.3767, 0.6996], ["O", 0.3798, 0.8236, 0.6736], ["B", 0.7044, 0.7572, 0.7901], ["O", 0.7338, 0.5151, 0.8875], ["B", 0.9771, 0.8809, 0.6943], ["O", 0.734, 0.7016, 0.4505], ["B", 0.8516, 0.251, 0.8703], ["O", 0.8603, 0.0862, 0.7896], ["O", 0.0265, 0.7561, 0.4518], ["O", 0.0402, 0.5005, 0.869], ["O", 0.1146, 0.6256, 0.4893], ["O", 0.9669, 0.4957, 0.4479], ["B", 0.093, 0.6679, 0.4568], ["O", 0.1439, 0.1271, 0.4187], ["O", 0.87, 0.7085, 0.8465], ["O", 0.1722, 0.9145, 0.7693], ["O", 0.925, 0.8078, 0.9724], ["O", 0.3796, 0.8747, 0.9795], ["O", 0.3978, 0.2224, 0.7912], ["B", 0.8486, 0.6438, 0.8187], ["B", 0.6149, 0.1103, 0.4584], ["O", 0.5327, 0.0075, 0.579], ["B", 0.306, 0.9459, 0.8589], ["O", 0.2706, 0.6907, 0.9355], ["B", 0.7939, 0.3977, 0.7624], ["B", 0.3489, 0.8593, 0.4497], ["B", 0.3327, 0.6842, 0.7466], ["O", 0.2871, 0.645, 0.7159], ["O", 0.4041, 0.1474, 0.5753], ["O", 0.7198, 0.0165, 0.687], ["O", 0.3893, 0.0065, 0.5344], ["O", 0.4127, 0.6309, 0.6671], ["B", 0.6481, 0.2251, 0.4898], ["O", 0.0162, 0.9245, 0.806], ["B", 0.774, 0.9198, 0.6854], ["B", 0.1797, 0.6342, 0.9456], ["O", 0.1257, 0.4731, 0.5251], ["B", 0.1164, 0.0865, 0.4512], ["B", 0.9362, 0.8106, 0.4625]]}, "definitions": "The barrier for holes is the channel's valence edge less the insulator's, and that for electrons is the insulator's conduction edge less the channel's. By our own rule, the glass's valence edge passes over one filled level for every 20 anions, which in oxides usually puts it 0.2 to 0.7 eV under the highest, and with nitrogen can put it further. Its conduction edge passes over up to as many empty levels that are spread over fewer than ten atoms.", "run_times": ["r²SCAN and HSE06 on the channel's crystal in our DFT code (8 atoms): 64 s on 16 vCPUs (AMD EPYC).", "melt, quench and vibrations of the glass with PET-MAD, 6 runs (130 atoms): 1,594 to 1,760 s each on 4 vCPUs (Intel Xeon).", "r²SCAN relaxation of the glass in our DFT code, 6 runs (130 atoms): 505 to 1,236 s each on 16 vCPUs (AMD EPYC, Intel Xeon).", "levels of the glass in our DFT code, once with HSE06 and twice with dielectric-dependent PBE0, 6 runs (130 atoms): 222 to 370 s each on 16 vCPUs (AMD EPYC, Intel Xeon).", "melt and quench of the insulator on the channel with PET-MAD, 10 runs (300 atoms): 920 to 3,719 s each on 16 vCPUs (AMD EPYC, Intel Xeon).", "r²SCAN relaxation of the stack in our DFT code, 10 runs (300 atoms): 306 to 922 s each on 16 vCPUs (AMD EPYC, Intel Xeon)."]}